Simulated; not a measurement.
{"formula": "ZrS3", "space_group": "Pmmn", "property": "relaxed structure and ground state", "method": {"name": "revPBE", "program": "dft", "in_general": "The crystal is relaxed with density functional theory in a plane-wave PAW code, using revPBE, a GGA functional, with spin. DFT starts from a learned potential's guess (PET-MAD or PET-OMat) where that lies near the starting structure, and from the starting structure too where the guess goes far. A few collinear magnetic orders are tried wherever a moment survives, and the relaxation keeps the starting symmetry unless such an order lowers it. All this is at 0 K, for perfectly ordered crystals, without zero-point energy, spin–orbit coupling, a Hubbard U or long-range dispersion forces."}, "caution": "Some of these results are doubtful; see the notes after them.", "values": {"volume_Å3_per_atom": 27.71, "density_g_per_cm3": 2.81, "formation_energy_eV_per_atom": -1.166, "band_gap_eV": 1.22, "least_direct_gap_eV": 1.22, "magnetic_order": "none"}, "structure": {"origin_choice": 2, "cell": {"a": 3.671, "b": 5.268, "c": 11.462}, "sites": [["Zr", "2a", 0.25, 0.25, 0.1208], ["S", "2b", 0.25, 0.75, 0.0424], ["S", "4e", 0.25, 0.5523, 0.7412]], "relaxed_in": "revPBE", "starting_structure": "a calculated one from the Materials Project", "before_relaxation": {"space_group": "P2_1/m", "cell": {"a": 5.178, "b": 3.652, "c": 9.198, "beta": 97.42}, "sites": [["Zr", "2e", 0.2152, 0.25, 0.3482], ["S", "2e", 0.0234, 0.25, 0.8238], ["S", "2e", 0.6257, 0.25, 0.8241], ["S", "2e", 0.7379, 0.25, 0.4472]]}}, "notes_on_the_results": {"notes": ["Relaxed ZrS₃: space group Pmmn, 8 atoms in the primitive cell, 27.71 Å³ per atom, 2.81 g/cm³", "The crystal began in space group P2_1/m with 8 atoms in the primitive cell, and ended within 0.03 Å of this higher symmetry.", "Neighbours: Zr has 8 S (2 at 2.62, 4 at 2.64 and 2 at 2.78 Å). S1 has 4 Zr (2 at 2.62 and 2 at 2.78 Å). S2 has 1 S at 2.08 Å and 2 Zr at 2.64 Å. The shortest Zr–Zr distance is 3.67 Å.", "The strongest bonds, judged by their lengths, form layers, and the shortest contact between those is S–S at 5.85 Å.", "DFT ends in this structure from a learned potential's guess, which lay near the starting structure.", "Formation energy: −1.166 eV per atom, from hcp Zr (space group P6_3/mmc) and orthorhombic S₈ (space group Fddd).", "Magnetism: no moments survive from a start with parallel spins.", "Band gap (revPBE): 1.22 eV, direct, at the zone-boundary point k = (0, 0, 0.5). The valence bands are as high at Γ, to within 0.01 eV. Here k is in the reciprocal axes of the conventional cell."], "on_the_method": {"caveats": ["Its layers, chains or molecules are all but unbound in this functional, so its volume probably depends on where the relaxation stopped."]}}, "run_times": {"this_calculation": ["revPBE single point (8 atoms, 60 k-points, spin-polarised): 6 s on 4 vCPUs (AMD EPYC).", "revPBE relaxation, 2 runs (8 atoms): 13 s (36 k-points, 12 steps) and 28 s (60 k-points, 20 steps) on 4 vCPUs (AMD EPYC).", "revPBE relaxation (8 atoms, 168 k-points, 10 steps): 14 s on 16 vCPUs (Intel Xeon).", "revPBE single point with band energies, 2 runs (8 atoms, 36 k-points): 7 s (bands at 32 k-points) and 10 s (bands at 91 k-points) on 4 vCPUs (Intel Xeon).", "Together these used 8.0 vCPU-minutes."]}}